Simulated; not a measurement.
{"formula": "MgSO4", "space_group": "I4_1/amd", "property": "effective masses", "method": {"name": "r²SCAN without spin–orbit coupling or phonons, as the bare bands' conductivity masses, averaged over each edge's carriers at 300 K", "program": "The DFT code and BoltzTraP2 26.3.1", "known_error": "In our tests against HSE06 with spin–orbit coupling, r²SCAN's mean masses were 8% off for the electrons of 12 semiconductors and 13% off for the holes of nine, which were mostly too light."}, "notes": ["A carrier's mass is the harmonic mean over directions.", "The distance to the next band is the least at one k-point, among the states within 0.1 eV of the edge.", "The remaining notes are on the crystal's structure and ground state.", "The gap in r²SCAN is typically 20 to 30% too narrow, by our tests."], "structure": {"origin_choice": 2, "cell": {"a": 6.55, "c": 5.695}, "sites": [["Mg", "4a", 0, 0.75, 0.125], ["S", "4b", 0, 0.25, 0.375], ["O", "16h", 0, 0.0722, 0.2151]], "relaxed_in": "r²SCAN", "starting_structure": "a calculated one from the Open Quantum Materials Database"}, "values": {"electron_mass_mₑ": 0.49, "electron_masses_by_direction_mₑ": {"in the ab plane": 0.52, "along c": 0.43}, "electron_density_of_states_mass_mₑ": 0.48, "effective_density_of_conduction_states_at_300_K_per_cm3": 8.4e+18, "conduction_bottom_at": "Γ", "distance_to_the_next_conduction_band_eV": 1.75, "hole_mass_mₑ": 2.8, "hole_masses_by_direction_mₑ": {"in the ab plane": 2.1, "along c": 9.2}, "hole_density_of_states_mass_mₑ": 3.7, "effective_density_of_valence_states_at_300_K_per_cm3": 1.8e+20, "valence_top_at": "Γ", "distance_to_the_next_valence_band_eV": 0.1}, "ground_state": {"method": "r²SCAN", "program": "dft", "energy_above_hull_meV_per_atom": 73, "magnetic_order": "none"}, "notes_on_the_results": {"notes": ["The remaining notes are on the crystal's structure and ground state.", "The crystal lies 73 meV per atom above another structure of this formula, a measured one (COD 2300128) in space group Cmcm."]}, "run_times": {"this_property": ["r²SCAN single point with band energies, 2 runs (12 atoms, 72 k-points): 11 s (bands at 59 k-points) and 11 s (bands at 50 k-points) on 4 vCPUs (Intel Xeon).", "r²SCAN single point with band energies, 3 runs (12 atoms, 72 k-points): from 4 s (bands at 166 k-points) to 13 s (bands at 320 k-points) on 16 vCPUs, summing to 24 s.", "BoltzTraP2, band interpolation and Boltzmann transport (12 atoms, 4 bands, 247 irreducible k-points): 5 s on 4 vCPUs (AMD EPYC).", "Together these used 8.2 vCPU-minutes."]}}